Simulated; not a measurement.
{"formula": "SrV3(BO3)4", "space_group": "P1", "property": "electronic permittivity and Born charges", "method": {"name": "HSE06 perturbation theory, with the ions held, on the structure from r²SCAN+U (U = 1 eV on V), in its magnetic order", "program": "dft", "known_error": "In our tests of HSE06 on 15 magnetic insulators, beside four in which it gave no value or didn't finish, the electronic permittivity was typically 6% from the measured one, and no crystal's mean error was much over 10%, except in two compounds of Eu, whose values were 20 and 51% too high."}, "notes": ["The indices and the reflectance, at normal incidence, hold well below the gap and above the vibrations, and the polarisability is by Clausius and Mossotti's relation. A single permittivity is a mean over directions, and the single index and the reflectance follow from the mean electronic permittivity. The principal indices are listed lowest first, and the birefringence is their spread.", "Tensors have x along a and y in the plane of a and b, and a Born tensor is that of the atom at its site's listed position, with a row for each direction of the field. An element's sites are numbered in the structure's order.", "The structure's stability wasn't tested in HSE06.", "The remaining notes are on the crystal's structure and ground state.", "In our tests on oxides, the gap in r²SCAN with a U missed measured ones by 0.5 eV on average, and was about as often too wide as too narrow.", "r²SCAN+U can choose the wrong magnetic order, or give one to a crystal that really has none.", "With a U, an order of the d orbitals can distort a crystal far more than it really does."], "caution": "Some of these results are doubtful; see the notes after them.", "structure": {"cell": {"a": 6.04, "b": 6.106, "c": 6.133, "alpha": 103.89, "beta": 104.14, "gamma": 103.39}, "sites": [["Sr", "1a", 0, 0, 0], ["V", "1a", 0.4442, 0.9957, 0.5535], ["V", "1a", 0.5565, 0.4377, 0.9946], ["V", "1a", 0.9946, 0.544, 0.443], ["B", "1a", 0.0586, 0.4969, 0.938], ["B", "1a", 0.5, 0.9352, 0.0574], ["B", "1a", 0.5017, 0.4968, 0.503], ["B", "1a", 0.9418, 0.0525, 0.4983], ["O", "1a", 0.0278, 0.6155, 0.7806], ["O", "1a", 0.0888, 0.9073, 0.494], ["O", "1a", 0.2336, 0.3874, 0.9733], ["O", "1a", 0.3524, 0.6342, 0.4968], ["O", "1a", 0.3898, 0.9741, 0.2243], ["O", "1a", 0.5, 0.0802, 0.9104], ["O", "1a", 0.5034, 0.3525, 0.6486], ["O", "1a", 0.6143, 0.7681, 0.0246], ["O", "1a", 0.649, 0.4967, 0.3612], ["O", "1a", 0.7759, 0.0187, 0.6116], ["O", "1a", 0.9058, 0.4814, 0.0757], ["O", "1a", 0.9709, 0.2189, 0.3859]], "relaxed_in": "r²SCAN+U (U = 1 eV on V)", "starting_structure": "a calculated one from the Alexandria database"}, "values": {"electronic_permittivity": 4.7, "refractive_index": 2.17, "principal_refractive_indices": [1.999, 2.151, 2.337], "birefringence": 0.338, "reflectance_below_the_gap": 0.136, "electronic_polarisability_Å3_per_formula_unit": 26.7, "electronic_permittivity_tensor": [[4.64, -0.33, -0.19], [-0.33, 4.25, 0.41], [-0.19, 0.41, 5.2]], "born_charges_e": [{"site": "Sr", "mean": 2.64, "tensor": [[2.69, 0.09, 0.04], [0.03, 2.6, 0.03], [0.15, -0.09, 2.63]]}, {"site": "V1", "mean": 3.76, "tensor": [[4.3, 0.59, 0.22], [0.35, 2.64, 0.3], [0.33, -0.4, 4.35]]}, {"site": "V2", "mean": 5.47, "tensor": [[6.35, -0.09, 0.45], [-0.32, 4.85, 0.3], [0.13, 0, 5.21]]}, {"site": "V3", "mean": 3.62, "tensor": [[3.53, 0.05, 0.14], [0.22, 4.16, 0.45], [0.5, 0.32, 3.17]]}, {"site": "B1", "mean": 2.82, "tensor": [[4.55, -0.83, -0.63], [-0.2, 2.22, -0.87], [-0.4, -0.46, 1.7]]}, {"site": "B2", "mean": 3.08, "tensor": [[2.46, -0.71, -0.75], [-1.49, 3.7, -0.51], [-2.11, 0, 3.07]]}, {"site": "B3", "mean": 2.82, "tensor": [[3.28, -0.42, -1.09], [-0.77, 2.51, -0.81], [-1.37, -1.7, 2.68]]}, {"site": "B4", "mean": 2.46, "tensor": [[3.32, -0.25, -0.8], [-0.35, 2.81, -0.92], [-0.28, -0.76, 1.26]]}, {"site": "O1", "mean": -1.99, "tensor": [[-1.53, 0.41, -0.02], [0.13, -1.98, 0.38], [0.17, 0.42, -2.46]]}, {"site": "O2", "mean": -2.24, "tensor": [[-2.93, 0.45, -0.09], [0.06, -2.46, -0.22], [-0.91, -0.28, -1.32]]}, {"site": "O3", "mean": -2.49, "tensor": [[-5.19, 0.08, -0.29], [0.62, -1.33, 0.09], [0.61, 0.31, -0.97]]}, {"site": "O4", "mean": -2.15, "tensor": [[-2.76, 0.57, 0], [0.5, -2.59, -0.13], [-0.04, -0.32, -1.1]]}, {"site": "O5", "mean": -2.55, "tensor": [[-1.98, -0.08, 0.72], [0.23, -1.34, -0.22], [1.09, 0.35, -4.34]]}, {"site": "O6", "mean": -2.06, "tensor": [[-1.24, 0.11, 0.1], [0.24, -3.14, 0.79], [0.22, 0.82, -1.81]]}, {"site": "O7", "mean": -1.78, "tensor": [[-1.03, -0.3, 0.28], [0.11, -1.69, 0.8], [0.33, 1.7, -2.62]]}, {"site": "O8", "mean": -2.46, "tensor": [[-1.85, 1.03, 0.15], [0.9, -4.19, -0.45], [0.44, -1.24, -1.32]]}, {"site": "O9", "mean": -2.39, "tensor": [[-3.07, -0.32, 0.83], [-0.07, -1.0, 0.08], [0.38, 0.52, -3.11]]}, {"site": "O10", "mean": -2.16, "tensor": [[-3.79, -0.4, 0.09], [0.08, -1.26, 0.34], [0.7, 0.13, -1.42]]}, {"site": "O11", "mean": -2.33, "tensor": [[-3.67, -0.2, 0.36], [-0.52, -1.24, 0.35], [0.05, 0.22, -2.07]]}, {"site": "O12", "mean": -2.07, "tensor": [[-1.42, 0.21, 0.3], [0.24, -3.26, 0.24], [0.01, 0.46, -1.54]]}]}, "ground_state": {"method": "r²SCAN+U", "program": "dft", "energy_above_hull_meV_per_atom": 43, "magnetic_order": "ferromagnetic"}, "notes_on_the_results": {"notes": ["Where the gap without exact exchange is narrow or closed, as it is here, HSE06's electronic permittivity can be far off.", "The remaining notes are on the crystal's structure and ground state.", "The crystal's relaxation began in space group R32 with 20 atoms in the primitive cell, and didn't keep that symmetry."]}, "run_times": {"this_property": ["HSE06 single point (20 atoms, 48 k-points, spin-polarised): 20 min on 16 vCPUs (Intel Xeon).", "HSE06 DFPT permittivity and Born charges with their ground state (20 atoms, 48 k-points, spin-polarised): 2.3 h on 32 vCPUs (AMD EPYC).", "Together these used 78 vCPU-hours."]}}